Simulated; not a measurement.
{"formula": "Y2Au", "space_group": "Pnma", "property": "electric field gradients and quadrupole couplings", "method": {"name": "r²SCAN", "program": "dft", "known_error": "These runs use's own PAW data, which differ from the ground state's."}, "notes": ["The gradients are for atoms at rest. Vzz is the tensor's principal value of largest size. A coupling is the size of eQVzz/h, for the isotope's tabulated quadrupole moment Q (Stone, IAEA, INDC(NDS)-0833, 2021). A site's number counts its element's sites in the structure's order.", "Spin–orbit coupling is left out, which can move the gradients at and beside Au. In our tests it moved some heavy elements' by next to nothing, and Bi's in Bi₂Se₃ by over half."], "caution": "Some of these results are doubtful; see the notes after them.", "structure": {"cell": {"a": 7.144, "b": 4.977, "c": 8.919}, "sites": [["Y", "4c", 0.0122, 0.25, 0.1735], ["Y", "4c", 0.146, 0.25, 0.5837], ["Au", "4c", 0.2429, 0.25, 0.9034]], "relaxed_in": "r²SCAN", "starting_structure": "a measured one from the Crystallography Open Database"}, "values": {"sites": {"Y1": {"Vzz_1e21_V_per_m2": -2.67, "asymmetry": 0.26}, "Y2": {"Vzz_1e21_V_per_m2": 3.61, "asymmetry": 0.95}, "Au": {"Vzz_1e21_V_per_m2": -18.0, "asymmetry": 0.85, "Vzz_axis": "along b", "isotope": "197Au", "quadrupole_coupling_size_MHz": 239, "highest_NQR_line_MHz": 133}}}, "ground_state": {"method": "r²SCAN", "program": "dft", "energy_above_hull_meV_per_atom": 0, "magnetic_order": "none"}, "notes_on_the_results": {"notes": ["By Löwdin's projections in the DFT code, Au's d orbitals hold 9.51 electrons, and dxy + dx²−y² − (dxz + dyz)/2 − dz² is +0.01, with z along the axis of Vzz. These counts move charge from anions to cations, so they compare only between sites with like neighbours, and to about 0.03 electron. A positive imbalance makes Vzz more positive, but uneven p orbitals, which aren't counted, often outweigh it.", "The gradient at Au is less sure than the known error says. Those of linear gold(I) were 11 to 38% too small, and those of square-planar gold(III) up to 1.9 mm/s off, most of all where the measured one is near zero.", "At Y1 and Y2, a coarser mesh of k-points may change the gradient by up to a quarter, or by 0.04 × 10²¹ V/m² where it is small.", "Where the asymmetry is near 1, Vzz's sign and axis say little."]}, "run_times": {"this_property": ["r²SCAN single point with electric field gradients (12 atoms, 630 k-points): 1.7 min on 4 vCPUs (Intel Xeon).", "r²SCAN single point with electric field gradients on a coarser k-mesh as a check (12 atoms, 280 k-points): 16 s on 4 vCPUs (AMD EPYC).", "r²SCAN single point (12 atoms, 280 k-points): 18 s on 16 vCPUs (Intel Xeon).", "Together these used 13 vCPU-minutes."]}}